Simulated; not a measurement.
{"material": "ScPd on 6H-SiC(0001)", "family": "contacts to silicon carbide", "design": {"semiconductor": "6H-SiC", "face": "(0001)", "contact": "ScPd"}, "name": "ScPd on 6H-SiC(0001)", "semiconductor": "6H-SiC", "semiconductor_face": "(0001)", "contact": "ScPd", "contact_structure": "relaxed from COD 1523179", "contact_space_group": "Pm-3m", "spin": "none, so any magnetic order is left out", "terminating_element": null, "segregated_element": null, "method": "Periodic cells of alternating semiconductor and contact, each with two interfaces and its own orientation of the contact, which takes the strain. The learned potential PET-MAD chose each cell's endings and arrangement. Our DFT code then relaxed all but the semiconductor's middle in r²SCAN (PAW, 480 eV). A barrier joins r²SCAN's Fermi level to the bulk's HSE06 band edges through the electrostatic potential in that middle, with spin–orbit coupling in the valence edge. It is the named face's, and the interface energy is the mean of that face's and the opposite one's. The interface energy is against the bulk semiconductor and the strained contact, whose strain energy is the learned potential's, at the chemical potentials given, which are in the middle of any range that is left free, and against the pure element for any added atoms. That with no reservoir has each cell at the potentials that favour it least, of those that the two crystals allow. A relaxation has settled once its forces are under 0.12 eV/Å and the next step promises under 0.03 eV, or once they are under 0.35 eV/Å and two steps have gained under 0.03 eV.", "check_against_measurements": {"summary": "This method failed its comparison with measurements on such contacts. Against 8 published barriers of cleanly laid or reacted contacts on bare 6H-SiC, it was 0.39 eV off (root mean square), and 0.18 eV too high on average. Seven more, on oxygen-covered 3C-SiC, were 0.71 eV too low. Over all 15, the difference between two contacts was 0.51 eV off, which is worse than the 0.41 eV of predicting none, and had the right sign in only 12 of 23 pairs that differ by 0.2 eV or more. Most compounds, and interface energies, are unchecked. The calculated gaps are 0.11 to 0.14 eV under the measured ones in Hara's thesis (Kyoto University). So these values are this method's, and aren't known to be a real contact's.", "properties": {}}, "notes": ["on this polar face the barrier is rough, as the potential's slope in the semiconductor's middle is followed in a straight line to the face", "every interface is clean and at 0 K; the search lets the outer 3 to 4 Å of each crystal mix, which for a reactive metal can take up most or all of the contact, as that may be only 11 Å thick", "the search is short and can miss the lowest arrangement, and the barriers have no image lowering or band bending", "the k-mesh is shifted to leave out the zone's centre, so states at a band's very edge aren't sampled; a negative barrier means that the Fermi level lies in the band, and its size is rough", "VASP supplied the band edges' small steps from the k-mesh to the true extrema, and the spin–orbit shift", "the search could add or remove outer atoms, so the element that meets the contact needn't be the one that usually ends this face"], "caution": "Some of these results are doubtful; see the notes after them.", "electron_barrier_eV": 1.45, "hole_barrier_eV": 1.46, "hse06_band_gap_eV": 2.91, "interface_energy_J_per_m2": 1.51, "interface_energy_with_no_reservoir_J_per_m2": 1.85, "values_are": "means over the cells", "cells_without_a_result": 0, "barrier_standard_error_eV": 0.19, "barrier_standard_error_is": "from the 0.27 eV by which such a contact's cells usually scatter", "chemical_potentials_against_the_elements_eV": {"Si": -0.36, "C": -0.36, "Sc": -0.93, "Pd": -0.93}, "cells": [{"contact_face": "(111)", "contact_strains_percent": [0.9, 0.9], "area_angstrom2": 57.4, "formula": "C56Pd18Sc18Si61", "electron_barrier_eV": 1.56, "hole_barrier_eV": 1.35, "interface_energy_J_per_m2": 1.54, "rough_electron_barrier_at_the_opposite_face_eV": 1.46, "k_mesh": [4, 4, 1], "largest_force_eV_per_angstrom": 0.094, "relaxation_settled": true, "thickest_mixed_layer_angstrom": 1.7, "contact_atoms": 36, "contact_atoms_over_3.6_angstrom_from_the_semiconductors": 18, "structure_from_the_learned_potential": {"lattice_angstrom": [[-1.538, 7.993, 0.0], [-6.153, -5.329, 0.0], [2.85, -1.986, 33.341]], "species": ["Pd", "Pd", "Pd", "Sc", "Sc", "Sc", "Pd", "Pd", "Pd", "Sc", "Sc", "Si", "Si", "Si", "Si", "Si", "C", "C", "C", "C", "C", "C", "C", "Si", "Si", "Si", "Si", "Si", "Si", "Si", "C", "C", "C", "C", "C", "C", "C", "Si", "Si", "Si", "Si", "Si", "Si", "Si", "C", "C", "C", "C", "C", "C", "C", "Si", "Si", "Si", "Si", "Si", "Si", "Si", "C", "C", "C", "C", "C", "C", "C", "Si", "Si", "Si", "Si", "Si", "Si", "Si", "C", "C", "C", "C", "C", "C", "C", "Si", "Si", "Si", "Si", "Si", "Si", "Si", "C", "C", "C", "C", "C", "C", "C", "Si", "Si", "Si", "Si", "Si", "Si", "Si", "C", "C", "C", "C", "C", "C", "C", "Si", "Si", "Si", "Si", "Si", "Si", "Si", "C", "C", "C", "C", "C", "C", "C", "Si", "Si", "Si", "Si", "Si", "Si", "Sc", "Pd", "Si", "Pd", "Pd", "Sc", "Sc", "Sc", "Pd", "Pd", "Pd", "Sc", "Sc", "Sc", "Pd", "Pd", "Pd", "Sc", "Sc", "Sc", "Pd", "Pd", "Pd", "Sc", "Sc", "Sc"], "cartesian_positions_angstrom": [[-5.748, -1.669, -13.685], [-4.269, 2.649, -13.076], [-1.072, -0.834, -13.051], [-3.557, -2.511, -12.343], [-1.358, 2.024, -12.238], [-6.265, 0.569, -12.07], [-3.501, 0.105, -11.594], [-2.82, 4.51, -11.344], [-6.512, 3.292, -11.156], [-1.372, -0.89, -10.183], [-3.559, 2.182, -10.018], [-4.898, 4.677, -9.78], [-4.706, -1.009, -9.768], [-1.122, 4.372, -9.749], [-6.162, -3.224, -9.734], [-6.248, 1.49, -9.62], [-1.536, -0.883, -7.926], [-4.64, 4.433, -7.9], [-3.096, 1.79, -7.869], [-1.506, 4.427, -7.871], [-6.157, -3.534, -7.862], [-4.606, -0.884, -7.854], [-6.16, 1.752, -7.788], [-3.05, 0.018, -7.293], [-3.071, 5.355, -7.307], [-0.035, -0.006, -7.262], [-1.575, 2.649, -7.242], [-4.606, 2.654, -7.214], [-4.621, -2.656, -7.212], [-6.142, -0.025, -7.18], [-4.613, -2.663, -5.334], [-6.152, -0.006, -5.314], [-3.078, -0.002, -5.364], [-4.621, 2.672, -5.331], [-0.004, 0.007, -5.353], [-1.54, 2.665, -5.343], [-3.075, 5.323, -5.382], [-6.157, -3.552, -4.717], [-1.546, 4.437, -4.718], [-4.603, -0.884, -4.712], [-6.161, 1.782, -4.715], [-1.543, -0.89, -4.737], [-3.077, 1.77, -4.726], [-4.608, 4.446, -4.719], [-6.153, -3.553, -2.831], [-1.538, 4.441, -2.831], [-4.615, -0.888, -2.831], [-6.153, 1.776, -2.831], [-1.538, -0.888, -2.831], [-3.077, 1.776, -2.831], [-4.615, 4.441, -2.831], [-1.538, 0.888, -2.204], [-3.077, 3.553, -2.204], [-6.153, -1.776, -2.204], [-1.538, 6.217, -2.204], [-3.077, -1.776, -2.204], [-4.615, 0.888, -2.204], [-6.153, 3.553, -2.204], [-1.538, 0.888, -0.317], [-3.077, 3.553, -0.317], [-6.153, -1.776, -0.317], [-1.538, 6.217, -0.317], [-3.077, -1.776, -0.317], [-4.615, 0.888, -0.317], [-6.153, 3.553, -0.317], [-4.615, -2.664, 0.314], [-6.153, 0.0, 0.314], [-3.077, 0.0, 0.314], [-4.615, 2.664, 0.314], [0.0, 0.0, 0.314], [-1.538, 2.664, 0.314], [-3.077, 5.329, 0.314], [-4.615, -2.664, 2.206], [-6.153, 0.0, 2.206], [-3.077, 0.0, 2.206], [-4.615, 2.664, 2.206], [0.0, 0.0, 2.206], [-1.538, 2.664, 2.206], [-3.077, 5.329, 2.206], [-1.538, 0.888, 2.831], [-3.077, 3.553, 2.831], [-6.153, -1.776, 2.831], [-1.538, 6.217, 2.831], [-3.077, -1.776, 2.831], [-4.615, 0.888, 2.831], [-6.153, 3.553, 2.831], [-1.538, 0.89, 4.714], [-3.077, 3.562, 4.722], [-6.158, -1.775, 4.716], [-1.534, 6.224, 4.715], [-3.083, -1.78, 4.723], [-4.616, 0.883, 4.716], [-6.145, 3.549, 4.722], [-6.145, -3.554, 5.336], [-1.538, 4.455, 5.35], [-4.625, -0.894, 5.357], [-6.145, 1.772, 5.358], [-1.541, -0.89, 5.338], [-3.082, 1.78, 5.335], [-4.615, 4.442, 5.373], [-3.087, 1.783, 7.21], [-6.138, -3.555, 7.212], [-1.543, -0.893, 7.214], [-1.539, 4.466, 7.238], [-4.63, -0.9, 7.252], [-6.138, 1.77, 7.255], [-4.617, 4.441, 7.274], [-1.534, 2.672, 7.783], [-3.083, -0.002, 7.817], [-7.692, 2.658, 7.825], [-6.151, 0.001, 7.917], [-3.086, 5.342, 7.92], [-4.608, 2.668, 7.929], [-4.617, -2.672, 7.933], [-1.551, 2.676, 9.627], [-3.078, -0.022, 9.686], [-7.683, 2.672, 9.699], [-3.017, 5.394, 9.789], [-4.592, 2.573, 9.812], [-4.701, -2.638, 9.818], [-6.156, -0.003, 9.899], [-3.016, 1.749, 10.277], [-6.214, -3.565, 10.303], [-1.584, 4.407, 10.351], [-1.544, -0.836, 10.365], [-6.158, 1.814, 10.435], [-4.578, -0.905, 10.446], [-4.603, 4.444, 10.997], [-1.539, 1.137, 12.244], [-2.118, 3.523, 12.608], [-3.364, -1.042, 12.68], [-6.524, 2.772, 12.724], [-2.262, 6.215, 13.331], [-4.112, 1.579, 13.336], [-5.538, -2.608, 13.373], [-4.295, 4.354, 14.085], [-5.978, -0.118, 14.67], [-1.319, 0.616, 14.849], [-3.403, -1.065, 15.389], [-6.456, 2.601, 15.417], [-1.924, 3.364, 15.322], [-2.355, 6.022, 16.236], [-3.921, 1.587, 16.305], [-5.557, -2.759, 16.344], [-5.973, -0.146, 17.323], [-1.374, 0.738, 17.42], [-4.444, 4.315, 17.092], [-3.452, -1.061, 18.309], [-6.398, 2.577, 18.242], [-1.966, 3.432, 18.124], [-2.295, 6.155, 19.074], [-3.911, 1.489, 19.222], [-5.597, -2.773, 19.226]]}, "structure_relaxed_in_r2scan": {"lattice_angstrom": [[-1.538, 7.993, 0.0], [-6.153, -5.329, 0.0], [2.866, -1.967, 33.266]], "species": ["Pd", "Pd", "Pd", "Sc", "Sc", "Sc", "Pd", "Pd", "Pd", "Sc", "Sc", "Si", "Si", "Si", "Si", "Si", "C", "C", "C", "C", "C", "C", "C", "Si", "Si", "Si", "Si", "Si", "Si", "Si", "C", "C", "C", "C", "C", "C", "C", "Si", "Si", "Si", "Si", "Si", "Si", "Si", "C", "C", "C", "C", "C", "C", "C", "Si", "Si", "Si", "Si", "Si", "Si", "Si", "C", "C", "C", "C", "C", "C", "C", "Si", "Si", "Si", "Si", "Si", "Si", "Si", "C", "C", "C", "C", "C", "C", "C", "Si", "Si", "Si", "Si", "Si", "Si", "Si", "C", "C", "C", "C", "C", "C", "C", "Si", "Si", "Si", "Si", "Si", "Si", "Si", "C", "C", "C", "C", "C", "C", "C", "Si", "Si", "Si", "Si", "Si", "Si", "Si", "C", "C", "C", "C", "C", "C", "C", "Si", "Si", "Si", "Si", "Si", "Si", "Sc", "Pd", "Si", "Pd", "Pd", "Sc", "Sc", "Sc", "Pd", "Pd", "Pd", "Sc", "Sc", "Sc", "Pd", "Pd", "Pd", "Sc", "Sc", "Sc", "Pd", "Pd", "Pd", "Sc", "Sc", "Sc"], "cartesian_positions_angstrom": [[-5.776, -1.677, -13.666], [-4.267, 2.645, -13.103], [-1.175, -0.836, -13.123], [-3.608, -2.484, -12.304], [-1.354, 2.015, -12.222], [-6.311, 0.54, -12.068], [-3.545, 0.124, -11.568], [-2.836, 4.505, -11.346], [-6.457, 3.318, -11.154], [-1.385, -0.859, -10.204], [-3.544, 2.192, -10.0], [-4.878, 4.702, -9.749], [-4.7, -1.036, -9.76], [-1.132, 4.385, -9.751], [-6.189, -3.311, -9.714], [-6.284, 1.532, -9.62], [-1.531, -0.882, -7.931], [-4.632, 4.44, -7.889], [-3.084, 1.792, -7.864], [-1.497, 4.429, -7.884], [-6.149, -3.54, -7.852], [-4.608, -0.886, -7.865], [-6.149, 1.75, -7.793], [-3.044, 0.018, -7.297], [-3.063, 5.361, -7.306], [-0.032, -0.014, -7.256], [-1.565, 2.651, -7.238], [-4.597, 2.654, -7.216], [-4.616, -2.657, -7.202], [-6.136, -0.02, -7.178], [-4.611, -2.663, -5.33], [-6.147, -0.006, -5.315], [-3.076, -0.003, -5.366], [-4.617, 2.672, -5.332], [-0.002, 0.005, -5.352], [-1.535, 2.666, -5.342], [-3.069, 5.323, -5.38], [-6.156, -3.554, -4.715], [-1.542, 4.437, -4.716], [-4.6, -0.885, -4.71], [-6.157, 1.784, -4.714], [-1.541, -0.889, -4.733], [-3.074, 1.77, -4.723], [-4.604, 4.444, -4.718], [-6.153, -3.553, -2.831], [-1.538, 4.441, -2.831], [-4.615, -0.888, -2.831], [-6.153, 1.776, -2.831], [-1.538, -0.888, -2.831], [-3.077, 1.776, -2.831], [-4.615, 4.441, -2.831], [-1.538, 0.888, -2.204], [-3.077, 3.553, -2.204], [-6.153, -1.776, -2.204], [-1.538, 6.217, -2.204], [-3.077, -1.776, -2.204], [-4.615, 0.888, -2.204], [-6.153, 3.553, -2.204], [-1.538, 0.888, -0.317], [-3.077, 3.553, -0.317], [-6.153, -1.776, -0.317], [-1.538, 6.217, -0.317], [-3.077, -1.776, -0.317], [-4.615, 0.888, -0.317], [-6.153, 3.553, -0.317], [-4.615, -2.664, 0.314], [-6.153, 0.0, 0.314], [-3.077, 0.0, 0.314], [-4.615, 2.664, 0.314], [0.0, 0.0, 0.314], [-1.538, 2.664, 0.314], [-3.077, 5.329, 0.314], [-4.615, -2.664, 2.206], [-6.153, 0.0, 2.206], [-3.077, 0.0, 2.206], [-4.615, 2.664, 2.206], [0.0, 0.0, 2.206], [-1.538, 2.664, 2.206], [-3.077, 5.329, 2.206], [-1.538, 0.888, 2.831], [-3.077, 3.553, 2.831], [-6.153, -1.776, 2.831], [-1.538, 6.217, 2.831], [-3.077, -1.776, 2.831], [-4.615, 0.888, 2.831], [-6.153, 3.553, 2.831], [-1.539, 0.89, 4.718], [-3.078, 3.56, 4.725], [-6.159, -1.774, 4.719], [-1.536, 6.224, 4.718], [-3.082, -1.778, 4.726], [-4.617, 0.885, 4.718], [-6.147, 3.551, 4.725], [-6.146, -3.552, 5.339], [-1.54, 4.455, 5.352], [-4.625, -0.892, 5.354], [-6.146, 1.774, 5.356], [-1.54, -0.89, 5.341], [-3.083, 1.781, 5.338], [-4.615, 4.443, 5.372], [-3.086, 1.782, 7.216], [-6.144, -3.551, 7.218], [-1.541, -0.889, 7.222], [-1.542, 4.464, 7.246], [-4.632, -0.893, 7.251], [-6.143, 1.774, 7.257], [-4.616, 4.444, 7.284], [-1.537, 2.672, 7.799], [-3.083, -0.002, 7.819], [-7.691, 2.666, 7.835], [-6.155, 0.004, 7.914], [-3.084, 5.348, 7.922], [-4.609, 2.667, 7.922], [-4.622, -2.667, 7.921], [-1.556, 2.68, 9.648], [-3.078, -0.017, 9.692], [-7.68, 2.69, 9.715], [-3.003, 5.414, 9.81], [-4.603, 2.559, 9.818], [-4.709, -2.618, 9.809], [-6.16, 0.0, 9.911], [-3.022, 1.751, 10.294], [-6.208, -3.547, 10.352], [-1.58, 4.408, 10.369], [-1.539, -0.808, 10.383], [-6.174, 1.81, 10.427], [-4.581, -0.89, 10.426], [-4.616, 4.45, 10.949], [-1.56, 1.101, 12.236], [-2.1, 3.484, 12.606], [-3.409, -1.038, 12.637], [-6.567, 2.753, 12.699], [-2.264, 6.203, 13.275], [-4.175, 1.562, 13.21], [-5.543, -2.603, 13.333], [-4.269, 4.321, 14.024], [-5.962, -0.113, 14.587], [-1.264, 0.59, 14.82], [-3.4, -1.059, 15.331], [-6.432, 2.567, 15.387], [-1.902, 3.359, 15.313], [-2.318, 6.003, 16.183], [-3.913, 1.589, 16.219], [-5.506, -2.784, 16.306], [-5.958, -0.168, 17.273], [-1.356, 0.712, 17.366], [-4.438, 4.324, 17.029], [-3.447, -1.056, 18.252], [-6.393, 2.531, 18.225], [-1.947, 3.417, 18.122], [-2.313, 6.152, 19.012], [-3.904, 1.502, 19.14], [-5.6, -2.78, 19.167]]}}, {"contact_face": "(111)", "contact_strains_percent": [-0.9, -0.9], "area_angstrom2": 73.8, "formula": "C72Pd24Sc26Si78", "electron_barrier_eV": 1.34, "hole_barrier_eV": 1.57, "interface_energy_J_per_m2": 1.47, "rough_electron_barrier_at_the_opposite_face_eV": 1.87, "k_mesh": [4, 4, 1], "largest_force_eV_per_angstrom": 0.119, "relaxation_settled": true, "thickest_mixed_layer_angstrom": 1.6, "contact_atoms": 50, "contact_atoms_over_3.6_angstrom_from_the_semiconductors": 28, "structure_from_the_learned_potential": {"lattice_angstrom": [[9.23, 0.0, 0.0], [-4.615, 7.993, 0.0], [2.839, 2.836, 33.946]], "species": ["Pd", "Pd", "Pd", "Pd", "Sc", "Sc", "Sc", "Sc", "Pd", "Pd", "Pd", "Pd", "Sc", "Sc", "Sc", "Sc", "Si", "Si", "Si", "Si", "Si", "C", "C", "C", "C", "C", "C", "C", "C", "C", "Si", "Si", "Si", "Si", "Si", "Si", "Si", "Si", "Si", "C", "C", "C", "C", "C", "C", "C", "C", "C", "Si", "Si", "Si", "Si", "Si", "Si", "Si", "Si", "Si", "C", "C", "C", "C", "C", "C", "C", "C", "C", "Si", "Si", "Si", "Si", "Si", "Si", "Si", "Si", "Si", "C", "C", "C", "C", "C", "C", "C", "C", "C", "Si", "Si", "Si", "Si", "Si", "Si", "Si", "Si", "Si", "C", "C", "C", "C", "C", "C", "C", "C", "C", "Si", "Si", "Si", "Si", "Si", "Si", "Si", "Si", "Si", "C", "C", "C", "C", "C", "C", "C", "C", "C", "Si", "Si", "Si", "Si", "Si", "Si", "Si", "Si", "Si", "C", "C", "C", "C", "C", "C", "C", "C", "C", "Si", "Si", "Si", "Si", "Si", "Si", "Si", "Si", "Si", "C", "C", "C", "C", "C", "C", "C", "C", "C", "Si", "Si", "Si", "Si", "Si", "Si", "Si", "Si", "Sc", "Pd", "Sc", "Si", "Si", "Pd", "Pd", "Pd", "Sc", "Sc", "Sc", "Sc", "Pd", "Pd", "Pd", "Pd", "Sc", "Sc", "Sc", "Sc", "Pd", "Pd", "Pd", "Pd", "Sc", "Sc", "Sc", "Sc", "Pd", "Pd", "Pd", "Pd", "Sc", "Sc", "Sc", "Sc"], "cartesian_positions_angstrom": [[-0.669, 3.922, -13.232], [1.552, 0.098, -13.289], [3.785, 3.956, -13.28], [1.516, 7.976, -13.104], [-0.805, 6.626, -12.662], [3.889, 6.652, -12.465], [6.157, 2.695, -12.457], [1.497, 2.623, -12.083], [-3.026, 5.354, -11.923], [4.011, 1.34, -11.464], [1.657, 5.458, -11.458], [8.077, 1.113, -11.168], [4.359, 4.294, -10.189], [-3.076, 7.422, -10.179], [-1.263, 4.271, -10.183], [0.564, 7.422, -9.972], [3.314, 7.008, -9.842], [6.179, 2.022, -9.839], [1.537, 4.082, -9.598], [2.772, 1.951, -9.599], [0.285, 1.934, -9.582], [-3.073, 7.119, -7.926], [-1.526, 4.438, -7.927], [4.599, 4.433, -7.924], [3.068, 7.103, -7.916], [6.148, 1.771, -7.914], [0.006, 7.109, -7.862], [1.534, 4.43, -7.771], [3.063, 1.779, -7.77], [0.011, 1.781, -7.757], [-3.079, 5.328, -7.36], [-1.542, 7.955, -7.26], [-0.036, 5.344, -7.26], [-4.588, 7.964, -7.256], [3.109, 5.317, -7.256], [4.62, 2.7, -7.258], [-1.549, 2.703, -7.258], [6.145, -0.004, -7.237], [1.538, 2.665, -7.11], [-0.004, -0.008, -5.35], [7.683, 2.665, -5.351], [6.152, 5.329, -5.388], [-1.541, 7.991, -5.344], [1.538, 2.664, -5.269], [-0.004, 5.329, -5.344], [1.545, 7.998, -5.347], [4.62, 2.663, -5.351], [3.077, 5.334, -5.35], [3.08, 7.104, -4.721], [6.154, 1.781, -4.722], [4.625, 4.447, -4.74], [-3.076, 7.093, -4.738], [-0.014, 1.768, -4.714], [-1.549, 4.448, -4.738], [-0.004, 7.103, -4.73], [3.088, 1.767, -4.712], [1.535, 4.455, -4.712], [3.077, 7.105, -2.831], [6.153, 1.776, -2.831], [4.615, 4.441, -2.831], [-3.077, 7.105, -2.831], [0.0, 1.776, -2.831], [-1.538, 4.441, -2.831], [0.0, 7.105, -2.831], [3.077, 1.776, -2.831], [1.538, 4.441, -2.831], [1.538, 6.217, -2.204], [4.615, 0.888, -2.204], [3.077, 3.553, -2.204], [4.615, 6.217, -2.204], [7.692, 0.888, -2.204], [6.153, 3.553, -2.204], [-1.538, 6.217, -2.204], [1.538, 0.888, -2.204], [0.0, 3.553, -2.204], [1.538, 6.217, -0.317], [4.615, 0.888, -0.317], [3.077, 3.553, -0.317], [4.615, 6.217, -0.317], [7.692, 0.888, -0.317], [6.153, 3.553, -0.317], [-1.538, 6.217, -0.317], [1.538, 0.888, -0.317], [0.0, 3.553, -0.317], [0.0, 0.0, 0.314], [7.692, 2.664, 0.314], [6.153, 5.329, 0.314], [-1.538, 7.993, 0.314], [1.538, 2.664, 0.314], [0.0, 5.329, 0.314], [1.538, 7.993, 0.314], [4.615, 2.664, 0.314], [3.077, 5.329, 0.314], [0.0, 0.0, 2.206], [7.692, 2.664, 2.206], [6.153, 5.329, 2.206], [-1.538, 7.993, 2.206], [1.538, 2.664, 2.206], [0.0, 5.329, 2.206], [1.538, 7.993, 2.206], [4.615, 2.664, 2.206], [3.077, 5.329, 2.206], [1.538, 6.217, 2.831], [4.615, 0.888, 2.831], [3.077, 3.553, 2.831], [4.615, 6.217, 2.831], [7.692, 0.888, 2.831], [6.153, 3.553, 2.831], [-1.538, 6.217, 2.831], [1.538, 0.888, 2.831], [0.0, 3.553, 2.831], [1.543, 6.221, 4.716], [4.614, 0.894, 4.717], [3.084, 3.55, 4.718], [4.615, 6.215, 4.729], [7.687, 0.892, 4.728], [6.149, 3.551, 4.717], [-1.543, 6.222, 4.716], [1.542, 0.889, 4.729], [-0.001, 3.548, 4.716], [3.082, 7.11, 5.356], [6.143, 1.783, 5.355], [4.618, 4.435, 5.361], [-3.081, 7.108, 5.363], [0.0, 1.769, 5.356], [-1.544, 4.441, 5.328], [-0.002, 7.111, 5.328], [3.084, 1.779, 5.36], [1.544, 4.438, 5.322], [1.551, 4.435, 7.196], [-1.546, 4.442, 7.203], [-0.004, 7.113, 7.203], [3.09, 7.115, 7.253], [-0.002, 1.763, 7.252], [-3.084, 7.11, 7.256], [6.133, 1.789, 7.261], [3.087, 1.777, 7.266], [4.621, 4.434, 7.267], [0.006, 5.327, 7.76], [3.076, 5.332, 7.843], [1.536, 2.666, 7.842], [1.533, 7.995, 7.844], [7.688, 2.67, 7.844], [-1.542, 7.981, 7.889], [-3.067, 5.34, 7.892], [4.605, 2.672, 7.947], [-4.603, 7.988, 7.964], [0.017, 5.32, 9.611], [3.067, 5.336, 9.732], [1.529, 2.672, 9.731], [7.681, 2.681, 9.728], [1.519, 7.997, 9.729], [3.136, 0.009, 9.742], [6.177, 5.275, 9.746], [9.181, 0.03, 9.88], [4.585, 2.683, 9.969], [0.002, 7.073, 10.298], [-1.508, 4.456, 10.299], [1.522, 4.452, 10.307], [3.041, 7.11, 10.378], [-0.021, 1.807, 10.379], [2.972, 1.699, 10.433], [4.631, 4.574, 10.439], [6.217, 1.742, 10.441], [-2.976, 7.052, 11.026], [0.044, 5.307, 12.2], [4.524, 2.719, 12.431], [-0.189, 2.75, 12.597], [2.149, 6.787, 12.6], [6.771, 1.424, 12.851], [4.456, 5.389, 12.927], [2.177, 1.443, 12.902], [-2.32, 4.385, 13.631], [-0.346, 7.81, 13.618], [9.05, 0.112, 13.762], [2.009, 4.174, 13.804], [-2.62, 6.836, 14.903], [4.277, 2.89, 15.042], [-0.264, 2.744, 15.048], [2.13, 6.863, 15.057], [2.081, 1.458, 15.776], [-0.223, 5.476, 15.86], [6.588, 1.524, 15.701], [4.389, 5.482, 15.8], [4.359, 0.137, 16.584], [2.02, 4.141, 16.716], [8.948, 0.191, 16.711], [6.702, 4.151, 16.604], [-0.263, 2.804, 17.814], [-2.632, 6.772, 17.701], [4.348, 2.916, 17.773], [2.134, 6.786, 17.798], [2.043, 1.464, 18.569], [-0.263, 5.481, 18.601], [6.636, 1.5, 18.454], [4.352, 5.49, 18.979], [6.689, 4.184, 19.645], [9.02, 0.156, 19.666], [2.035, 4.14, 19.708], [4.333, 0.146, 19.408]]}, "structure_relaxed_in_r2scan": {"lattice_angstrom": [[9.23, 0.0, 0.0], [-4.615, 7.993, 0.0], [2.881, 2.844, 33.958]], "species": ["Pd", "Pd", "Pd", "Pd", "Sc", "Sc", "Sc", "Sc", "Pd", "Pd", "Pd", "Pd", "Sc", "Sc", "Sc", "Sc", "Si", "Si", "Si", "Si", "Si", "C", "C", "C", "C", "C", "C", "C", "C", "C", "Si", "Si", "Si", "Si", "Si", "Si", "Si", "Si", "Si", "C", "C", "C", "C", "C", "C", "C", "C", "C", "Si", "Si", "Si", "Si", "Si", "Si", "Si", "Si", "Si", "C", "C", "C", "C", "C", "C", "C", "C", "C", "Si", "Si", "Si", "Si", "Si", "Si", "Si", "Si", "Si", "C", "C", "C", "C", "C", "C", "C", "C", "C", "Si", "Si", "Si", "Si", "Si", "Si", "Si", "Si", "Si", "C", "C", "C", "C", "C", "C", "C", "C", "C", "Si", "Si", "Si", "Si", "Si", "Si", "Si", "Si", "Si", "C", "C", "C", "C", "C", "C", "C", "C", "C", "Si", "Si", "Si", "Si", "Si", "Si", "Si", "Si", "Si", "C", "C", "C", "C", "C", "C", "C", "C", "C", "Si", "Si", "Si", "Si", "Si", "Si", "Si", "Si", "Si", "C", "C", "C", "C", "C", "C", "C", "C", "C", "Si", "Si", "Si", "Si", "Si", "Si", "Si", "Si", "Sc", "Pd", "Sc", "Si", "Si", "Pd", "Pd", "Pd", "Sc", "Sc", "Sc", "Sc", "Pd", "Pd", "Pd", "Pd", "Sc", "Sc", "Sc", "Sc", "Pd", "Pd", "Pd", "Pd", "Sc", "Sc", "Sc", "Sc", "Pd", "Pd", "Pd", "Pd", "Sc", "Sc", "Sc", "Sc"], "cartesian_positions_angstrom": [[-0.676, 3.932, -13.26], [1.525, 0.119, -13.274], [3.84, 3.972, -13.372], [1.527, 7.98, -13.2], [-0.803, 6.647, -12.664], [3.877, 6.641, -12.436], [6.166, 2.704, -12.448], [1.494, 2.63, -12.047], [-3.005, 5.372, -11.919], [4.053, 1.316, -11.444], [1.602, 5.527, -11.435], [8.072, 1.092, -11.166], [4.371, 4.287, -10.158], [-3.09, 7.433, -10.163], [-1.259, 4.257, -10.159], [0.562, 7.441, -9.937], [3.318, 7.013, -9.798], [6.208, 2.027, -9.804], [1.52, 4.101, -9.61], [2.775, 1.925, -9.608], [0.276, 1.934, -9.587], [-3.076, 7.116, -7.928], [-1.526, 4.435, -7.927], [4.602, 4.43, -7.923], [3.072, 7.1, -7.909], [6.15, 1.77, -7.91], [0.002, 7.104, -7.855], [1.539, 4.419, -7.785], [3.058, 1.784, -7.783], [0.02, 1.785, -7.767], [-3.077, 5.328, -7.353], [-1.547, 7.956, -7.258], [-0.035, 5.339, -7.258], [-4.582, 7.968, -7.248], [3.111, 5.312, -7.252], [4.62, 2.698, -7.253], [-1.542, 2.705, -7.249], [6.142, -0.008, -7.228], [1.54, 2.665, -7.105], [-0.004, -0.006, -5.348], [7.685, 2.664, -5.349], [6.151, 5.328, -5.39], [-1.541, 7.992, -5.345], [1.539, 2.664, -5.271], [-0.002, 5.326, -5.344], [1.546, 7.999, -5.343], [4.62, 2.662, -5.354], [3.078, 5.333, -5.352], [3.08, 7.104, -4.72], [6.154, 1.781, -4.72], [4.625, 4.445, -4.733], [-3.076, 7.092, -4.732], [-0.014, 1.768, -4.712], [-1.55, 4.448, -4.732], [-0.003, 7.102, -4.727], [3.089, 1.766, -4.708], [1.537, 4.456, -4.709], [3.077, 7.105, -2.831], [6.153, 1.776, -2.831], [4.615, 4.441, -2.831], [-3.077, 7.105, -2.831], [0.0, 1.776, -2.831], [-1.538, 4.441, -2.831], [0.0, 7.105, -2.831], [3.077, 1.776, -2.831], [1.538, 4.441, -2.831], [1.538, 6.217, -2.204], [4.615, 0.888, -2.204], [3.077, 3.553, -2.204], [4.615, 6.217, -2.204], [7.692, 0.888, -2.204], [6.153, 3.553, -2.204], [-1.538, 6.217, -2.204], [1.538, 0.888, -2.204], [0.0, 3.553, -2.204], [1.538, 6.217, -0.317], [4.615, 0.888, -0.317], [3.077, 3.553, -0.317], [4.615, 6.217, -0.317], [7.692, 0.888, -0.317], [6.153, 3.553, -0.317], [-1.538, 6.217, -0.317], [1.538, 0.888, -0.317], [0.0, 3.553, -0.317], [0.0, 0.0, 0.314], [7.692, 2.664, 0.314], [6.153, 5.329, 0.314], [-1.538, 7.993, 0.314], [1.538, 2.664, 0.314], [0.0, 5.329, 0.314], [1.538, 7.993, 0.314], [4.615, 2.664, 0.314], [3.077, 5.329, 0.314], [0.0, 0.0, 2.206], [7.692, 2.664, 2.206], [6.153, 5.329, 2.206], [-1.538, 7.993, 2.206], [1.538, 2.664, 2.206], [0.0, 5.329, 2.206], [1.538, 7.993, 2.206], [4.615, 2.664, 2.206], [3.077, 5.329, 2.206], [1.538, 6.217, 2.831], [4.615, 0.888, 2.831], [3.077, 3.553, 2.831], [4.615, 6.217, 2.831], [7.692, 0.888, 2.831], [6.153, 3.553, 2.831], [-1.538, 6.217, 2.831], [1.538, 0.888, 2.831], [0.0, 3.553, 2.831], [1.543, 6.22, 4.719], [4.614, 0.895, 4.718], [3.08, 3.552, 4.719], [4.611, 6.215, 4.731], [7.684, 0.894, 4.73], [6.148, 3.55, 4.718], [-1.546, 6.224, 4.717], [1.541, 0.892, 4.731], [-0.002, 3.548, 4.719], [3.08, 7.113, 5.355], [6.14, 1.784, 5.356], [4.617, 4.434, 5.356], [-3.085, 7.11, 5.362], [-0.003, 1.77, 5.354], [-1.547, 4.443, 5.326], [-0.003, 7.114, 5.326], [3.084, 1.781, 5.356], [1.542, 4.439, 5.322], [1.544, 4.438, 7.199], [-1.552, 4.442, 7.203], [-0.006, 7.119, 7.203], [3.078, 7.113, 7.254], [-0.006, 1.772, 7.254], [-3.091, 7.114, 7.257], [6.134, 1.79, 7.265], [3.081, 1.78, 7.266], [4.615, 4.436, 7.266], [-0.004, 5.334, 7.752], [3.072, 5.331, 7.844], [1.534, 2.668, 7.844], [1.525, 7.998, 7.853], [7.683, 2.676, 7.853], [-1.549, 7.984, 7.884], [-3.073, 5.343, 7.884], [4.602, 2.672, 7.947], [-4.615, 7.994, 7.948], [-0.003, 5.333, 9.608], [3.056, 5.341, 9.739], [1.517, 2.677, 9.74], [7.671, 2.691, 9.742], [1.505, 8.0, 9.741], [3.132, 0.023, 9.74], [6.162, 5.271, 9.741], [9.155, 0.043, 9.873], [4.58, 2.685, 9.98], [-0.015, 7.078, 10.319], [-1.52, 4.47, 10.312], [1.504, 4.461, 10.275], [3.021, 7.115, 10.366], [-0.036, 1.819, 10.369], [2.96, 1.704, 10.448], [4.62, 4.578, 10.45], [6.21, 1.744, 10.456], [-3.0, 7.064, 10.977], [0.103, 5.263, 12.193], [4.555, 2.698, 12.392], [-0.113, 2.748, 12.583], [2.169, 6.716, 12.574], [6.826, 1.4, 12.886], [4.476, 5.35, 12.934], [2.217, 1.439, 12.929], [-2.29, 4.392, 13.625], [-0.336, 7.777, 13.606], [9.077, 0.076, 13.785], [2.043, 4.154, 13.862], [-2.582, 6.814, 14.868], [4.291, 2.868, 15.003], [-0.294, 2.694, 14.978], [2.162, 6.913, 14.969], [2.079, 1.449, 15.804], [-0.217, 5.467, 15.888], [6.593, 1.528, 15.694], [4.395, 5.478, 15.835], [4.368, 0.134, 16.567], [2.028, 4.117, 16.738], [8.947, 0.169, 16.693], [6.697, 4.148, 16.608], [-0.254, 2.805, 17.827], [-2.604, 6.784, 17.711], [4.341, 2.905, 17.777], [2.145, 6.78, 17.79], [2.011, 1.463, 18.668], [-0.247, 5.468, 18.659], [6.638, 1.51, 18.452], [4.391, 5.508, 19.005], [6.699, 4.171, 19.651], [9.022, 0.161, 19.679], [2.092, 4.151, 19.736], [4.374, 0.166, 19.404]]}}], "notes_on_the_results": {"notes": ["in all of its cells the two crystals have mixed, so the interface isn't abrupt: the barrier there is that of the mixed layer found, and not of the contact's own crystal and face, and the interface energy includes the heat of that reaction, as far as this thin cell and short search let it go", "the search could add or remove atoms at the chemical potentials given, as if from a reservoir, and the interface energy includes what that gained; had the two crystals been their only source, with pure elements left over, the same cells would give 1.85 J/m², or less if those elements reacted in turn"]}, "run_times": ["structure search with the learned potential PET-MAD, 2 runs (153 to 200 atoms): 870 to 929 s each on 16 vCPUs (AMD EPYC).", "r²SCAN relaxation in our DFT code, 2 runs (153 to 200 atoms): 79 to 128 s each on 16 vCPUs (Intel Xeon).", "r²SCAN single point in our DFT code (153 atoms): 661 s on 16 vCPUs (Intel Xeon).", "r²SCAN single point in our DFT code (200 atoms): 348 s on 16 vCPUs (Intel Xeon)."]}